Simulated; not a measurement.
{"material": "amorphous Mg₀.₉Al₀.₁O₁.₀₅ on monolayer MoS₂", "family": "amorphous insulators on monolayer channels", "design": {"channel": "MoS2", "host": "Mg", "guest": "Al", "share": 0.1, "nitrogen": 0}, "what": "one periodic stack of amorphous Mg₀.₉Al₀.₁O₁.₀₅ and monolayer MoS₂, with two interfaces", "formula": "Al8Mg67Mo12H8O83S24", "method": "A stack is periodic, with one perfect trigonal prismatic sheet of 12 formula units between the two faces of a film of the insulator. The film was melted and quenched alone by the learned potential PET-MAD, with every mass set to 25 u, and four hydrogens on each face, which extra anions balance (two H₂O in an oxide). Restraints kept it within 21 Å, the anions apart, and each hydrogen on an anion near its face. That potential, with D3's dispersion, laid the sheet on the film and set the stack's height. Then r²SCAN+rVV10 relaxed its atoms for up to about eight steps at Γ, and r²SCAN at one other k-point lined up the sheet and the film's middle by the potentials at their atoms. The insulator's edges are medians over 6 cells of the glass alone, which PET-MAD quenched and r²SCAN relaxed. They are from PBE0 with 1/ε∞ of exact exchange, in one snapshot of PET-MAD's zero-point and 300 K vibrations. The sheet is cut from the 2H crystal, as r²SCAN+rVV10 relaxes that. Its edges are the free sheet's in HSE06, each moved as spin–orbit coupling moves r²SCAN's. The code is our DFT code, but for the crystal, the spin–orbit shifts and the glass's ε∞, which are VASP's.", "check_against_measurements": {"summary": "This method failed its check, against 20 barriers for holes by photoemission on MoS₂ and WS₂ of one or more layers. A change of insulator was 1.31 eV off (root mean square), where 0.5 was allowed and predicting no change gives 1.28. The values were 1.0 eV off, and the worst, one each of TiO₂ and ZnO, 2.5 eV. Three changes of channel on silica were 0.95 eV off, against 0.57. Six conduction edges by internal photoemission were from 0.4 eV too low to 1.4 eV too high. These figures are from before hydrogen was tethered to the anions in the melt. The channel's gap, which the barrier for electrons subtracts, is unchecked, as are the density, the permittivity and the bonds.", "properties": {}}, "caveats": ["The barriers rest on the dipoles of the film's faces, which the potential and the assumed amount of hydrogen set, and the standard errors leave that out. The potential feels no long-range field, and nothing keeps a film unpolarised. So a stack's barriers are for the film's middle, between faces whose own can differ by 2 eV. An insulator that is grown on a sheet may meet it quite differently, and its screening of the sheet's gap isn't included.", "A stack has a gap if r²SCAN gives it over 0.3 eV at its one k-point. The others are averaged in, and the mean is unsound if they are the majority.", "By our own rule, a cell is partly crystallised if its cations' strongest Bragg peak is over half a perfect crystal's. Glassy ones have 0.15 to 0.4 of it, and some lie between.", "The hybrid's gaps of these glasses can miss those of real films by about 2 eV either way. Silica's is 9.9 eV against a measured 8.9 (Afanas'ev and Stesmans, 2000).", "The quick quench leaves defects in some films, such as molecules of water, or silicon with under four anions."], "this_stack": {"electron_barrier_ev": 3.459, "hole_barrier_ev": 0.176, "r2scan_gap_at_one_k_point_ev": 0.507}, "mean_of_all_stacks": {"electron_barrier_ev": 2.899, "hole_barrier_ev": 0.736, "percent_with_a_gap": 100.0}, "partly_crystallised": false, "strongest_bragg_peak_of_the_cations": 0.166, "closest_pair_across_without_hydrogen": {"atoms": "S–Mg", "angstrom": 2.63}, "hydrogens_on_no_anion": 0, "oxygens_with_two_or_more_hydrogens": 0, "quench_ps": 15.3, "structure_from_learned_potential": {"lattice_angstrom": [[11.0, 0.0, 0.0], [-5.5, 9.526, 0.0], [0.0, 0.0, 26.379]], "sites_fractional": [["Mo", 0.1591, 0.6721, 0.0515], ["S", 0.8261, 0.3388, 0.9909], ["S", 0.8224, 0.34, 0.1085], ["Mo", 0.324, 0.0055, 0.0514], ["S", 0.993, 0.6752, 0.9918], ["S", 0.9892, 0.6718, 0.1081], ["Mo", 0.1571, 0.1732, 0.0528], ["S", 0.8255, 0.8411, 0.9915], ["S", 0.823, 0.8399, 0.1097], ["Mo", 0.3254, 0.5069, 0.0526], ["S", 0.9928, 0.1733, 0.9927], ["S", 0.9884, 0.1724, 0.1109], ["Mo", 0.4912, 0.8391, 0.051], ["S", 0.1597, 0.5046, 0.9939], ["S", 0.157, 0.5056, 0.1111], ["Mo", 0.4903, 0.3394, 0.0504], ["S", 0.1557, 0.0063, 0.9938], ["S", 0.157, 0.0049, 0.111], ["Mo", 0.6577, 0.675, 0.0499], ["S", 0.3229, 0.3409, 0.9937], ["S", 0.3264, 0.3404, 0.1112], ["Mo", 0.8244, 0.0063, 0.0508], ["S", 0.489, 0.6719, 0.9921], ["S", 0.4934, 0.6752, 0.1104], ["Mo", 0.6567, 0.1728, 0.0497], ["S", 0.3249, 0.8385, 0.9926], ["S", 0.3252, 0.8396, 0.1104], ["Mo", 0.8229, 0.5053, 0.0487], ["S", 0.4885, 0.1718, 0.9914], ["S", 0.4921, 0.174, 0.1094], ["Mo", 0.9891, 0.8404, 0.0513], ["S", 0.6558, 0.5065, 0.9904], ["S", 0.6579, 0.509, 0.1071], ["Mo", 0.9909, 0.3387, 0.0514], ["S", 0.6575, 0.0054, 0.9914], ["S", 0.6573, 0.0073, 0.1089], ["O", 0.0832, 0.5446, 0.8846], ["Mg", 0.0596, 0.0836, 0.299], ["Mg", 0.3982, 0.8077, 0.6944], ["O", 0.5848, 0.9464, 0.4479], ["Mg", 0.9156, 0.2324, 0.635], ["Mg", 0.6952, 0.1528, 0.4509], ["O", 0.0309, 0.6898, 0.4615], ["O", 0.6256, 0.833, 0.856], ["O", 0.3568, 0.1098, 0.3626], ["O", 0.2767, 0.8512, 0.4122], ["O", 0.7138, 0.1085, 0.2306], ["O", 0.9517, 0.1838, 0.7003], ["Mg", 0.3879, 0.084, 0.8684], ["O", 0.0153, 0.6858, 0.2311], ["Mg", 0.5843, 0.6245, 0.4102], ["Mg", 0.851, 0.6338, 0.726], ["O", 0.1108, 0.1548, 0.8086], ["Mg", 0.535, 0.9625, 0.273], ["O", 0.9236, 0.401, 0.2264], ["Mg", 0.4575, 0.0849, 0.7758], ["Mg", 0.7269, 0.0706, 0.7217], ["Mg", 0.0256, 0.5663, 0.6366], ["O", 0.7894, 0.767, 0.412], ["O", 0.3564, 0.8275, 0.3115], ["Mg", 0.6611, 0.9832, 0.6156], ["Mg", 0.2444, 0.1346, 0.6229], ["Mg", 0.284, 0.8364, 0.5937], ["O", 0.2531, 0.5847, 0.4851], ["Mg", 0.2622, 0.4604, 0.6474], ["O", 0.253, 0.0025, 0.8009], ["Mg", 0.6335, 0.4867, 0.2857], ["Mg", 0.5817, 0.4173, 0.7828], ["Mg", 0.5396, 0.3154, 0.4569], ["O", 0.5723, 0.6978, 0.4795], ["O", 0.4098, 0.1477, 0.7097], ["O", 0.7844, 0.6915, 0.2965], ["O", 0.5093, 0.0132, 0.8447], ["O", 0.866, 0.1818, 0.8691], ["O", 0.6654, 0.453, 0.7128], ["O", 0.0733, 0.9058, 0.3059], ["O", 0.9373, 0.7098, 0.6589], ["O", 0.88, 0.9337, 0.5024], ["Mg", 0.154, 0.5088, 0.5555], ["Al", 0.2634, 0.008, 0.4179], ["O", 0.4334, 0.3779, 0.5128], ["O", 0.8831, 0.719, 0.5415], ["O", 0.6227, 0.0391, 0.3403], ["O", 0.1218, 0.6637, 0.5708], ["O", 0.1108, 0.2568, 0.4757], ["O", 0.1204, 0.1195, 0.5634], ["O", 0.0885, 0.2059, 0.2439], ["O", 0.3444, 0.3399, 0.6401], ["O", 0.5281, 0.7259, 0.3595], ["Mg", 0.1211, 0.6299, 0.7409], ["O", 0.4991, 0.4243, 0.4056], ["O", 0.4595, 0.9166, 0.6316], ["Mg", 0.5412, 0.6379, 0.8427], ["O", 0.9614, 0.408, 0.5151], ["Mg", 0.7876, 0.2949, 0.5538], ["O", 0.5556, 0.7899, 0.2563], ["O", 0.0429, 0.4632, 0.3934], ["Mg", 0.7773, 0.8431, 0.8084], ["Mg", 0.9315, 0.2343, 0.2442], ["Mg", 0.4698, 0.8722, 0.3838], ["Mg", 0.6868, 0.795, 0.311], ["O", 0.9243, 0.83, 0.8501], ["O", 0.445, 0.184, 0.5969], ["Al", 0.9631, 0.1794, 0.8141], ["Mg", 0.9643, 0.1318, 0.5293], ["O", 0.8142, 0.4845, 0.8671], ["Al", 0.8623, 0.6526, 0.8352], ["Al", 0.516, 0.6664, 0.605], ["O", 0.8523, 0.1065, 0.4153], ["O", 0.5216, 0.9637, 0.7412], ["O", 0.2026, 0.8921, 0.8878], ["Mg", 0.3866, 0.6677, 0.3051], ["Mg", 0.5649, 0.1916, 0.3489], ["Mg", 0.0675, 0.5596, 0.2685], ["O", 0.4923, 0.2566, 0.8253], ["Mg", 0.4965, 0.0989, 0.6553], ["O", 0.2704, 0.7086, 0.7964], ["Mg", 0.2499, 0.2151, 0.5059], ["Mg", 0.7226, 0.2927, 0.2481], ["O", 0.6192, 0.5875, 0.5916], ["Mg", 0.0491, 0.1349, 0.4174], ["O", 0.6308, 0.2274, 0.5068], ["Mg", 0.3686, 0.5287, 0.7569], ["Mg", 0.108, 0.0004, 0.852], ["Mg", 0.445, 0.0945, 0.5308], ["Al", 0.1049, 0.8581, 0.6678], ["Mg", 0.2348, 0.1215, 0.7478], ["Mg", 0.7636, 0.3749, 0.6739], ["Mg", 0.802, 0.6161, 0.6064], ["Mg", 0.5084, 0.8334, 0.5091], ["O", 0.7067, 0.1803, 0.6632], ["O", 0.0768, 0.4138, 0.6211], ["O", 0.1017, 0.0054, 0.6944], ["Mg", 0.0261, 0.9159, 0.5612], ["Al", 0.9582, 0.7259, 0.2858], ["Mg", 0.4807, 0.3795, 0.5829], ["O", 0.8002, 0.7828, 0.7358], ["Mg", 0.3189, 0.2989, 0.8302], ["O", 0.4477, 0.084, 0.2646], ["Mg", 0.1742, 0.8043, 0.8208], ["Mg", 0.2602, 0.3728, 0.2578], ["O", 0.338, 0.1161, 0.4712], ["Mg", 0.0968, 0.664, 0.394], ["O", 0.4904, 0.6673, 0.6707], ["Mg", 0.6782, 0.0232, 0.871], ["O", 0.8208, 0.451, 0.6023], ["Al", 0.641, 0.7641, 0.7114], ["O", 0.3738, 0.8929, 0.5271], ["Mg", 0.4825, 0.8455, 0.8038], ["Mg", 0.3973, 0.5329, 0.5036], ["O", 0.6907, 0.3578, 0.3101], ["O", 0.9471, 0.482, 0.7058], ["O", 0.2663, 0.168, 0.8903], ["Mg", 0.9563, 0.585, 0.5259], ["O", 0.2065, 0.504, 0.2879], ["O", 0.8979, 0.2582, 0.3185], ["O", 0.0812, 0.9673, 0.4162], ["O", 0.8282, 0.0329, 0.7808], ["O", 0.6117, 0.8234, 0.5706], ["O", 0.537, 0.7126, 0.7673], ["Mg", 0.0348, 0.3681, 0.7258], ["Mg", 0.9135, 0.3773, 0.8609], ["O", 0.1557, 0.2321, 0.3543], ["Mg", 0.1999, 0.531, 0.8346], ["O", 0.9844, 0.6674, 0.787], ["O", 0.9875, 0.6194, 0.3301], ["O", 0.3504, 0.4925, 0.8364], ["O", 0.6853, 0.5969, 0.8195], ["O", 0.3799, 0.3576, 0.7559], ["Mg", 0.9365, 0.8025, 0.4633], ["Mg", 0.8887, 0.5328, 0.1898], ["Al", 0.8031, 0.0974, 0.3508], ["O", 0.2239, 0.5227, 0.7148], ["O", 0.0266, 0.365, 0.801], ["O", 0.4324, 0.4158, 0.2893], ["O", 0.1981, 0.7692, 0.6849], ["Mg", 0.7168, 0.7475, 0.5332], ["O", 0.7259, 0.9242, 0.677], ["O", 0.6871, 0.4383, 0.2141], ["O", 0.8586, 0.9791, 0.3263], ["Mg", 0.279, 0.9532, 0.3098], ["Mg", 0.0933, 0.3696, 0.3431], ["Mg", 0.0793, 0.4167, 0.4596], ["Mg", 0.7401, 0.9032, 0.4452], ["O", 0.3505, 0.5603, 0.5784], ["O", 0.1723, 0.9292, 0.6075], ["Mg", 0.3657, 0.3082, 0.3555], ["Mg", 0.2271, 0.7528, 0.4851], ["Mg", 0.4626, 0.341, 0.6936], ["O", 0.6836, 0.2855, 0.4071], ["Mg", 0.9318, 0.8626, 0.3628], ["Mg", 0.8461, 0.4049, 0.3605], ["O", 0.82, 0.1356, 0.5732], ["Mg", 0.9186, 0.992, 0.7127], ["H", 0.6229, 0.4269, 0.1873], ["H", 0.4332, 0.1328, 0.2373], ["H", 0.5691, 0.7719, 0.2218], ["H", 0.6989, 0.0821, 0.1951], ["H", 0.2545, 0.1947, 0.9236], ["H", 0.1016, 0.5786, 0.9185], ["H", 0.1707, 0.8426, 0.9191], ["H", 0.7131, 0.4327, 0.8704]]}, "structure_after_r2scan": {"lattice_angstrom": [[11.0, 0.0, 0.0], [-5.5, 9.526, 0.0], [0.0, 0.0, 26.379]], "sites_fractional": [["Mo", 0.142, 0.672, 0.0484], ["S", 0.8099, 0.3396, 0.9874], ["S", 0.8063, 0.3399, 0.1055], ["Mo", 0.3069, 0.0055, 0.0482], ["S", 0.9767, 0.675, 0.9884], ["S", 0.9722, 0.6708, 0.1059], ["Mo", 0.1406, 0.1729, 0.0497], ["S", 0.8094, 0.8416, 0.9875], ["S", 0.8065, 0.8404, 0.1068], ["Mo", 0.3088, 0.5077, 0.05], ["S", 0.9774, 0.1744, 0.9887], ["S", 0.9727, 0.1726, 0.108], ["Mo", 0.4746, 0.8399, 0.0475], ["S", 0.1441, 0.5054, 0.9905], ["S", 0.1405, 0.506, 0.1087], ["Mo", 0.4743, 0.3393, 0.0474], ["S", 0.1393, 0.0069, 0.99], ["S", 0.1405, 0.0049, 0.1082], ["Mo", 0.6415, 0.6752, 0.0466], ["S", 0.3063, 0.342, 0.9909], ["S", 0.31, 0.3398, 0.1085], ["Mo", 0.8089, 0.0075, 0.0473], ["S", 0.4722, 0.6723, 0.9883], ["S", 0.478, 0.6765, 0.1075], ["Mo", 0.6405, 0.1732, 0.0465], ["S", 0.3077, 0.8386, 0.9888], ["S", 0.3084, 0.8396, 0.1074], ["Mo", 0.8068, 0.5061, 0.0457], ["S", 0.4721, 0.1714, 0.9877], ["S", 0.4751, 0.1731, 0.1067], ["Mo", 0.9734, 0.8403, 0.0483], ["S", 0.6392, 0.5063, 0.987], ["S", 0.6415, 0.509, 0.1047], ["Mo", 0.9755, 0.3396, 0.0482], ["S", 0.6415, 0.0061, 0.9875], ["S", 0.6415, 0.0076, 0.1058], ["O", 0.1059, 0.5591, 0.8921], ["Mg", 0.0593, 0.0737, 0.2964], ["Mg", 0.388, 0.8279, 0.7034], ["O", 0.5898, 0.9399, 0.4486], ["Mg", 0.9096, 0.2242, 0.6384], ["Mg", 0.7017, 0.1471, 0.4514], ["O", 0.041, 0.6888, 0.4617], ["O", 0.6274, 0.8428, 0.8608], ["O", 0.3592, 0.1017, 0.3617], ["O", 0.2827, 0.8449, 0.4106], ["O", 0.7175, 0.0987, 0.2297], ["O", 0.9492, 0.1785, 0.7054], ["Mg", 0.3927, 0.0962, 0.8699], ["O", 0.0169, 0.6775, 0.2293], ["Mg", 0.5849, 0.6162, 0.4108], ["Mg", 0.8542, 0.6468, 0.7282], ["O", 0.1048, 0.1724, 0.8162], ["Mg", 0.5364, 0.9559, 0.2722], ["O", 0.9252, 0.392, 0.2237], ["Mg", 0.4712, 0.1052, 0.7778], ["Mg", 0.7281, 0.0741, 0.726], ["Mg", 0.0249, 0.5478, 0.637], ["O", 0.7913, 0.7594, 0.4105], ["O", 0.3566, 0.8213, 0.3083], ["Mg", 0.6572, 0.9734, 0.618], ["Mg", 0.2479, 0.1291, 0.6211], ["Mg", 0.2895, 0.8309, 0.5938], ["O", 0.2563, 0.5768, 0.4868], ["Mg", 0.2621, 0.4501, 0.6479], ["O", 0.2591, 0.0262, 0.8005], ["Mg", 0.6357, 0.4766, 0.2869], ["Mg", 0.5865, 0.4262, 0.7847], ["Mg", 0.5444, 0.3096, 0.4559], ["O", 0.5762, 0.6915, 0.4802], ["O", 0.4298, 0.1652, 0.7096], ["O", 0.7853, 0.6816, 0.2942], ["O", 0.511, 0.0232, 0.8481], ["O", 0.876, 0.2141, 0.8792], ["O", 0.6746, 0.4643, 0.7161], ["O", 0.0752, 0.8978, 0.3042], ["O", 0.9299, 0.7212, 0.6601], ["O", 0.88, 0.925, 0.5023], ["Mg", 0.1581, 0.5013, 0.5573], ["Al", 0.2658, 0.9999, 0.4167], ["O", 0.4334, 0.3696, 0.5109], ["O", 0.8882, 0.7115, 0.5413], ["O", 0.626, 0.0301, 0.3392], ["O", 0.1247, 0.6543, 0.5752], ["O", 0.1099, 0.2474, 0.4751], ["O", 0.1224, 0.1107, 0.5626], ["O", 0.0901, 0.195, 0.24], ["O", 0.347, 0.3319, 0.6391], ["O", 0.5263, 0.7154, 0.3591], ["Mg", 0.1157, 0.6257, 0.7441], ["O", 0.5066, 0.4166, 0.4026], ["O", 0.4567, 0.9109, 0.6372], ["Mg", 0.5465, 0.6488, 0.8433], ["O", 0.9648, 0.4032, 0.5165], ["Mg", 0.7903, 0.29, 0.555], ["O", 0.5571, 0.7814, 0.256], ["O", 0.046, 0.4573, 0.3937], ["Mg", 0.7844, 0.869, 0.8128], ["Mg", 0.9348, 0.2263, 0.2431], ["Mg", 0.4755, 0.8663, 0.3843], ["Mg", 0.6879, 0.7856, 0.3112], ["O", 0.9262, 0.8477, 0.8534], ["O", 0.4448, 0.1734, 0.5945], ["Al", 0.9641, 0.2032, 0.8222], ["Mg", 0.9646, 0.123, 0.5307], ["O", 0.8333, 0.5199, 0.8768], ["Al", 0.867, 0.6726, 0.8373], ["Al", 0.5238, 0.6512, 0.6088], ["O", 0.8562, 0.0976, 0.4133], ["O", 0.5254, 0.9758, 0.7465], ["O", 0.1992, 0.8958, 0.8851], ["Mg", 0.3864, 0.6629, 0.3043], ["Mg", 0.5687, 0.1832, 0.3487], ["Mg", 0.0691, 0.5505, 0.2677], ["O", 0.5011, 0.2684, 0.8278], ["Mg", 0.503, 0.1037, 0.6544], ["O", 0.2723, 0.7204, 0.7971], ["Mg", 0.2503, 0.2059, 0.5045], ["Mg", 0.7236, 0.2813, 0.2474], ["O", 0.622, 0.5732, 0.5878], ["Mg", 0.0531, 0.1292, 0.4162], ["O", 0.6355, 0.2226, 0.5067], ["Mg", 0.3797, 0.5381, 0.7541], ["Mg", 0.1103, 0.0168, 0.8517], ["Mg", 0.4487, 0.0865, 0.5291], ["Al", 0.1035, 0.8585, 0.6675], ["Mg", 0.2523, 0.1364, 0.7419], ["Mg", 0.7647, 0.375, 0.6783], ["Mg", 0.8056, 0.6094, 0.6064], ["Mg", 0.5178, 0.8285, 0.5112], ["O", 0.7101, 0.1803, 0.6656], ["O", 0.0763, 0.399, 0.6224], ["O", 0.1119, 0.0149, 0.6911], ["Mg", 0.0295, 0.9073, 0.5612], ["Al", 0.9604, 0.7186, 0.2845], ["Mg", 0.4831, 0.3675, 0.5807], ["O", 0.8116, 0.8028, 0.7428], ["Mg", 0.3184, 0.3058, 0.8294], ["O", 0.4542, 0.0824, 0.2642], ["Mg", 0.1803, 0.8266, 0.8142], ["Mg", 0.2595, 0.3583, 0.2598], ["O", 0.3402, 0.1066, 0.4701], ["Mg", 0.0995, 0.6579, 0.3933], ["O", 0.5171, 0.6353, 0.6754], ["Mg", 0.694, 0.0459, 0.8635], ["O", 0.8236, 0.4439, 0.6058], ["Al", 0.6475, 0.7653, 0.7151], ["O", 0.3804, 0.8849, 0.5279], ["Mg", 0.4828, 0.8546, 0.8081], ["Mg", 0.4019, 0.5282, 0.5062], ["O", 0.6957, 0.3491, 0.3091], ["O", 0.9514, 0.4806, 0.707], ["O", 0.2723, 0.1766, 0.8922], ["Mg", 0.9667, 0.5836, 0.5261], ["O", 0.2089, 0.4943, 0.287], ["O", 0.9027, 0.2512, 0.3169], ["O", 0.0844, 0.9606, 0.4148], ["O", 0.8091, 0.0595, 0.7957], ["O", 0.6135, 0.8114, 0.5749], ["O", 0.5398, 0.7259, 0.7696], ["Mg", 0.0397, 0.3676, 0.7281], ["Mg", 0.9268, 0.4084, 0.8663], ["O", 0.1585, 0.2248, 0.3513], ["Mg", 0.2098, 0.5448, 0.8354], ["O", 0.9853, 0.6787, 0.7895], ["O", 0.9911, 0.6122, 0.3286], ["O", 0.3565, 0.5011, 0.8368], ["O", 0.6885, 0.6034, 0.822], ["O", 0.382, 0.3611, 0.7558], ["Mg", 0.9393, 0.7957, 0.463], ["Mg", 0.8863, 0.5241, 0.1903], ["Al", 0.8065, 0.0896, 0.3492], ["O", 0.228, 0.5262, 0.7148], ["O", 0.029, 0.3852, 0.8042], ["O", 0.4326, 0.3906, 0.2863], ["O", 0.1921, 0.7801, 0.6951], ["Mg", 0.72, 0.7396, 0.534], ["O", 0.7241, 0.9239, 0.6808], ["O", 0.6857, 0.4249, 0.2115], ["O", 0.8605, 0.9709, 0.324], ["Mg", 0.282, 0.9481, 0.3083], ["Mg", 0.0964, 0.364, 0.3439], ["Mg", 0.0819, 0.4102, 0.4607], ["Mg", 0.7444, 0.8966, 0.4449], ["O", 0.3557, 0.5563, 0.582], ["O", 0.1756, 0.9212, 0.6074], ["Mg", 0.3677, 0.296, 0.3546], ["Mg", 0.2389, 0.7497, 0.4829], ["Mg", 0.4752, 0.36, 0.6929], ["O", 0.6879, 0.2761, 0.4065], ["Mg", 0.9359, 0.8574, 0.3621], ["Mg", 0.8488, 0.3979, 0.3604], ["O", 0.8194, 0.1272, 0.5755], ["Mg", 0.9258, 0.9906, 0.7066], ["H", 0.6109, 0.408, 0.1886], ["H", 0.4447, 0.1569, 0.2491], ["H", 0.5749, 0.764, 0.2219], ["H", 0.7004, 0.0707, 0.1946], ["H", 0.259, 0.2213, 0.9211], ["H", 0.1244, 0.6517, 0.9008], ["H", 0.1485, 0.8532, 0.9156], ["H", 0.7316, 0.4669, 0.8784]]}, "definitions": "The barrier for holes is the channel's valence edge less the insulator's, and that for electrons is the insulator's conduction edge less the channel's. By our own rule, the glass's valence edge passes over one filled level for every 20 anions, which in oxides usually puts it 0.2 to 0.7 eV under the highest, and with nitrogen can put it further. Its conduction edge passes over up to as many empty levels that are spread over fewer than ten atoms.", "run_times": ["r²SCAN and HSE06 on the channel in our DFT code, 2 runs (3 to 12 atoms): 8 to 30 s each on 16 vCPUs (AMD EPYC, Intel Xeon).", "melt, quench and vibrations of the glass with PET-MAD, 6 runs (131 atoms): 1,140 to 2,102 s each on 4 vCPUs (AMD EPYC, Intel Xeon).", "r²SCAN relaxation of the glass in our DFT code, 6 runs (131 atoms): 103 to 447 s each on 16 vCPUs (AMD EPYC, Intel Xeon).", "levels of the glass in our DFT code, once with HSE06 and twice with dielectric-dependent PBE0, 6 runs (131 atoms): 285 to 595 s each on 16 vCPUs (AMD EPYC).", "melt and quench of the film with PET-MAD, 16 runs (166 atoms): 1,147 to 3,192 s each on 4 vCPUs (AMD EPYC, Intel Xeon).", "relaxation of the sheet on the film with PET-MAD and D3, 16 runs (202 atoms): 374 to 704 s each on 4 vCPUs (AMD EPYC, Intel Xeon).", "r²SCAN+rVV10 relaxation of the stack in our DFT code, 16 runs (202 atoms): 73 to 170 s each on 16 vCPUs (AMD EPYC, Intel Xeon)."]}